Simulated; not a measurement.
{"material": "amorphous SiO₂/largely crystalline HfO₂ with an oxide layer of 75% Al and 25% Ca", "family": "dipole layers between amorphous silica and largely crystalline hafnia", "design": {"dopant": "Ca", "codopant": "Al", "share": 75}, "added_cations_1e14_per_cm2": {"Al": 5.44, "Ca": 1.81}, "method": "Learned potentials made this structure. NEP89 quenched the two films, and PET-MAD relaxed them, and then, with every mass set to 25 u, melted the middle of the stack at 5000 K, held it at 3200 K for 4.5 ps, cooled it to 1400 K in 9 ps and then to 100 K, and relaxed it. r²SCAN at 500 eV (PAW, Γ point, dipole correction) then relaxed it for up to 12 steps, towards 0.12 eV/Å. Atoms tagged 0 stayed where the potentials put them, and those tagged 2 moved as one body. The undoped stacks' and crystalline oxides' values were calculated beforehand in the DFT code, with the same PAW files. A threshold shift is the vacuum step of a blank, which is the same stack with a layer of HfO₂, less this stack's.", "check_against_measurements": "This method missed its check: for six elements, differences between mean shifts were 0.32 V off, where 0.25 was allowed and predicting no change gives 0.44. That supports a large change's direction, and not its size. The other quantities are unchecked. Measured with Al alone, in other stacks: +40 mV for each 10¹⁴/cm² (Suarez-Segovia et al., IEEE Electron Device Letters), and +0.12 V for 0.56 nm of its oxide (Zheng et al., IEEE Transactions on Electron Devices, 2022). No measured shift was compared for Ca.", "limits": "There is no silicon channel, gate metal or fixed charge, and the layer was put at the interface by hand. The potentials have no explicit long-range electrostatics. PET-MAD's energies favour large dipoles more than r²SCAN's do, so it probably exaggerates differences between layers. The slab's free faces can set its gap. The melt's height is fixed by an assumed volume for each oxide, which the added thickness mostly repeats.", "note": "This is one small glass. Its step scatters from glass to glass by 0.6 to 1.2 V, depending on the layer, so only the mean of many is a prediction. A state's shares are as the DFT code divides it among the atoms, and another division would give other shares.", "zero_of_the_shifts": "The blank only adds HfO₂ to HfO₂, which should shift nothing, yet its vacuum step lies 0.26 ± 0.05 V from that of the stack with no layer, for an unknown cause. So the zero of these shifts is unsure by about that much, and those from the blank were mostly more negative than the measured ones. This layer's mean shift is negative from the blank and positive from the stack with no layer, so the calculation doesn't show which way it moves a threshold.", "threshold_shift_of_all_cells_V": {"mean": -0.211, "standard_error": 0.076, "cells": 126, "mean_from_the_stack_with_no_layer": 0.06}, "r2SCAN": {"vacuum_step_hafnia_less_silica_eV": -2.298, "slab_gap_eV": 3.851, "highest_filled_state_shares": {"O": 0.95, "Si": 0.02, "Hf": 0.0, "Al": 0.02, "Ca": 0.0}, "lowest_empty_state_shares": {"O": 0.39, "Si": 0.0, "Hf": 0.61, "Al": 0.0, "Ca": 0.0}, "threshold_shift_V": 0.749, "largest_force_left_eV_per_angstrom": 0.041, "dopants": {"Al": {"effective_coordination_number": 4.18, "oxygen_bond_angstrom": 1.788, "share_of_its_oxygens_on_Si": 0.71, "share_of_its_oxygens_on_Hf": 0.29}, "Ca": {"effective_coordination_number": 5.32, "oxygen_bond_angstrom": 2.408, "share_of_its_oxygens_on_Si": 0.82, "share_of_its_oxygens_on_Hf": 0.27}}, "Si_O_Si_bridges": 38, "oxygens_on_one_Si": 20, "O_O_bonds": 0}, "structure_from_the_learned_potentials": {"cell_angstrom": [10.5, 10.5, 29.0], "elements": "O O Si O O O O O O O Si O O O Si Si O O Si Si O O Si Si O O Si O Si Si O Si Si Si Si Si O Si Si O Si O Si O O O O O Si O O O O O O Si O O O O O O O Si O O Si O O O O O Hf O O Hf O O O O O Hf Hf Hf O Hf O O O O Hf O O O Hf O O Hf Hf O O O O O O O Hf O O O Hf Hf Hf O O O O O O O O Hf O O O Hf Hf Hf O Hf O Hf O O Hf O O O O Hf Hf Hf O O O O Al Ca O Al Al O Ca Al O O O O O Al Al O O", "tags": "0101110100101101000010010111110001110000000001010000111101111101111110002112122122111122222122111122112112122111211221212211211212222112112212211111111111111111111", "positions_angstrom": [[8.918, 8.432, 8.598], [3.338, 10.465, 12.57], [9.775, 1.052, 7.364], [7.815, 10.088, 10.324], [9.773, 8.472, 11.01], [5.541, 0.53, 11.271], [4.837, 8.443, 8.196], [8.909, 6.457, 16.042], [6.283, 1.078, 8.812], [0.777, 1.049, 6.777], [5.919, 7.265, 11.407], [5.702, 6.305, 5.767], [0.605, 0.285, 11.233], [4.993, 6.634, 10.211], [7.134, 6.383, 6.64], [0.104, 9.452, 12.001], [3.78, 4.45, 5.512], [2.109, 9.531, 5.652], [1.842, 8.138, 6.493], [5.511, 2.351, 8.166], [7.425, 4.27, 14.509], [2.535, 3.349, 7.466], [4.111, 5.93, 6.163], [8.61, 3.404, 10.673], [6.579, 3.515, 7.943], [1.296, 8.469, 12.511], [0.363, 1.504, 10.209], [0.596, 5.34, 11.486], [10.309, 5.998, 15.333], [8.438, 8.622, 10.122], [4.159, 5.885, 7.787], [8.142, 3.76, 7.665], [2.794, 3.078, 9.035], [4.004, 8.849, 16.45], [3.605, 3.311, 13.543], [8.867, 3.458, 14.863], [8.94, 2.442, 7.065], [2.239, 0.499, 6.35], [9.228, 8.556, 7.007], [8.087, 7.658, 6.238], [5.133, 6.892, 8.63], [8.111, 5.044, 6.64], [3.501, 2.99, 6.202], [4.367, 2.756, 9.235], [4.866, 2.257, 6.692], [10.088, 2.735, 10.916], [2.849, 6.98, 5.844], [2.73, 6.003, 12.401], [3.508, 9.333, 8.525], [3.264, 0.193, 7.631], [6.653, 6.576, 8.182], [2.259, 8.384, 8.062], [7.342, 7.594, 10.715], [0.01, 2.604, 17.756], [5.081, 3.846, 13.115], [4.353, 9.941, 11.494], [0.204, 7.961, 6.55], [2.537, 4.412, 9.948], [7.553, 2.164, 10.751], [6.074, 6.254, 12.667], [5.107, 8.555, 11.972], [5.173, 9.752, 17.14], [8.663, 4.085, 9.176], [6.805, 0.827, 10.321], [3.562, 9.687, 10.082], [8.013, 4.385, 11.79], [2.102, 4.736, 11.482], [1.799, 1.94, 9.599], [9.136, 0.386, 15.828], [9.102, 10.183, 6.755], [2.8, 1.732, 5.419], [9.939, 0.973, 8.984], [10.336, 8.088, 23.154], [5.061, 0.011, 19.882], [5.479, 2.53, 16.413], [6.836, 2.84, 23.157], [1.611, 5.284, 19.905], [1.589, 4.133, 23.528], [3.336, 1.364, 21.767], [4.874, 7.969, 19.263], [10.334, 9.339, 21.571], [3.336, 2.838, 23.154], [5.084, 1.213, 17.895], [10.472, 9.292, 19.513], [1.676, 8.034, 19.715], [8.674, 6.344, 17.993], [8.586, 1.694, 23.581], [3.336, 6.615, 21.769], [6.837, 6.614, 21.768], [8.584, 9.383, 23.529], [8.586, 5.502, 22.056], [8.562, 9.952, 19.88], [10.337, 6.617, 21.765], [1.585, 1.692, 23.579], [1.582, 1.477, 18.326], [10.05, 7.757, 18.343], [1.646, 2.8, 19.781], [10.312, 3.845, 19.428], [3.336, 8.089, 23.156], [5.086, 1.692, 23.58], [1.607, 0.09, 19.964], [10.427, 5.236, 18.03], [10.335, 1.366, 21.768], [3.333, 5.665, 18.072], [7.0, 4.917, 17.785], [5.086, 6.942, 23.581], [5.282, 6.4, 17.907], [6.835, 9.338, 21.572], [10.335, 4.09, 21.574], [8.217, 2.97, 16.332], [6.668, 9.349, 19.29], [8.884, 1.296, 17.489], [6.837, 8.087, 23.156], [2.778, 8.406, 17.506], [3.286, 9.458, 15.145], [5.082, 4.133, 23.529], [8.582, 4.134, 23.531], [10.154, 4.402, 15.102], [6.836, 1.365, 21.769], [5.18, 2.748, 19.288], [8.588, 6.942, 23.581], [5.086, 0.252, 22.056], [9.251, 2.292, 13.876], [3.078, 2.972, 17.585], [3.336, 4.089, 21.571], [3.339, 4.091, 19.411], [6.886, 3.826, 19.564], [1.585, 0.253, 22.053], [5.173, 5.239, 19.834], [5.086, 5.503, 22.056], [5.085, 9.383, 23.529], [8.584, 0.254, 22.056], [6.836, 4.088, 21.573], [4.75, 7.431, 16.181], [3.316, 9.255, 19.395], [1.584, 9.383, 23.527], [7.029, 0.593, 18.142], [8.567, 5.271, 19.903], [3.336, 9.337, 21.571], [10.336, 2.838, 23.157], [1.506, 6.644, 18.208], [1.585, 5.503, 22.056], [1.585, 6.942, 23.581], [3.117, 4.305, 14.773], [7.113, 7.604, 18.285], [5.153, 4.954, 16.214], [6.67, 4.581, 12.856], [4.256, 6.229, 14.186], [0.038, 0.113, 18.02], [3.952, 3.575, 16.148], [6.634, 3.929, 16.194], [9.726, 9.865, 13.291], [0.817, 8.764, 14.965], [9.95, 0.766, 14.322], [3.664, 1.944, 14.429], [3.229, 0.401, 18.045], [0.032, 6.752, 13.931], [1.179, 0.527, 14.622], [1.082, 6.632, 16.171], [2.86, 0.408, 14.155], [1.024, 6.72, 12.484], [2.53, 3.375, 12.329], [8.514, 2.698, 19.336]]}, "structure_after_r2SCAN": {"cell_angstrom": [10.5, 10.5, 29.0], "elements": "O O Si O O O O O O O Si O O O Si Si O O Si Si O O Si Si O O Si O Si Si O Si Si Si Si Si O Si Si O Si O Si O O O O O Si O O O O O O Si O O O O O O O Si O O Si O O O O O Hf O O Hf O O O O O Hf Hf Hf O Hf O O O O Hf O O O Hf O O Hf Hf O O O O O O O Hf O O O Hf Hf Hf O O O O O O O O Hf O O O Hf Hf Hf O Hf O Hf O O Hf O O O O Hf Hf Hf O O O O Al Ca O Al Al O Ca Al O O O O O Al Al O O", "tags": "0101110100101101000010010111110001110000000001010000111101111101111110002112122122111122222122111122112112122111211221212211211212222112112212211111111111111111111", "positions_angstrom": [[8.918, 8.432, 8.598], [3.403, 10.627, 12.559], [9.775, 1.052, 7.364], [7.924, 10.179, 10.315], [9.778, 8.496, 11.04], [5.607, 0.481, 11.26], [4.837, 8.443, 8.196], [9.109, 6.577, 15.966], [6.283, 1.078, 8.812], [0.777, 1.049, 6.777], [5.907, 7.323, 11.398], [5.702, 6.305, 5.767], [0.623, 0.321, 11.212], [5.003, 6.649, 10.217], [7.134, 6.383, 6.64], [0.171, 9.482, 11.969], [3.78, 4.45, 5.512], [2.109, 9.531, 5.652], [1.842, 8.138, 6.493], [5.511, 2.351, 8.166], [7.576, 4.369, 14.45], [2.535, 3.349, 7.466], [4.111, 5.93, 6.163], [8.629, 3.425, 10.666], [6.579, 3.515, 7.943], [1.423, 8.537, 12.396], [0.366, 1.527, 10.186], [0.659, 5.392, 11.457], [10.494, 6.101, 15.249], [8.463, 8.681, 10.118], [4.159, 5.885, 7.787], [8.142, 3.76, 7.665], [2.794, 3.078, 9.035], [4.22, 8.981, 16.389], [3.708, 3.453, 13.476], [9.028, 3.563, 14.787], [8.94, 2.442, 7.065], [2.239, 0.499, 6.35], [9.228, 8.556, 7.007], [8.087, 7.658, 6.238], [5.133, 6.892, 8.63], [8.111, 5.044, 6.64], [3.501, 2.99, 6.202], [4.367, 2.756, 9.235], [4.866, 2.257, 6.692], [10.101, 2.754, 10.906], [2.849, 6.98, 5.844], [2.824, 6.063, 12.31], [3.508, 9.333, 8.525], [3.264, 0.193, 7.631], [6.653, 6.576, 8.182], [2.259, 8.384, 8.062], [7.305, 7.723, 10.707], [0.21, 2.735, 17.684], [5.206, 3.864, 13.024], [4.358, 9.975, 11.487], [0.204, 7.961, 6.55], [2.555, 4.437, 9.906], [7.535, 2.217, 10.77], [6.139, 6.322, 12.654], [5.029, 8.555, 12.014], [5.4, 9.843, 17.129], [8.663, 4.085, 9.176], [6.843, 0.856, 10.309], [3.561, 9.698, 10.088], [8.092, 4.454, 11.764], [2.16, 4.786, 11.434], [1.807, 1.949, 9.603], [9.259, 0.493, 15.783], [9.102, 10.183, 6.755], [2.8, 1.732, 5.419], [9.939, 0.973, 8.984], [10.555, 8.223, 23.051], [5.263, 0.149, 19.793], [5.692, 2.624, 16.316], [7.055, 2.975, 23.054], [1.807, 5.418, 19.808], [1.808, 4.268, 23.426], [3.555, 1.5, 21.664], [5.079, 8.094, 19.184], [10.553, 9.474, 21.468], [3.555, 2.974, 23.052], [5.289, 1.35, 17.813], [10.686, 9.434, 19.404], [1.887, 8.174, 19.627], [8.878, 6.484, 17.906], [8.805, 1.829, 23.478], [3.555, 6.751, 21.666], [7.056, 6.75, 21.666], [8.803, 9.518, 23.426], [8.805, 5.638, 21.953], [8.774, 10.092, 19.758], [10.556, 6.752, 21.662], [1.804, 1.827, 23.476], [1.798, 1.616, 18.222], [10.257, 7.885, 18.264], [1.871, 2.938, 19.684], [10.531, 3.978, 19.331], [3.555, 8.224, 23.053], [5.305, 1.828, 23.477], [1.824, 0.237, 19.861], [10.63, 5.365, 17.936], [10.554, 1.501, 21.665], [3.537, 5.815, 18.01], [7.204, 5.053, 17.685], [5.306, 7.078, 23.478], [5.492, 6.519, 17.807], [7.054, 9.473, 21.469], [10.554, 4.225, 21.471], [8.412, 3.096, 16.278], [6.858, 9.483, 19.159], [9.084, 1.419, 17.429], [7.056, 8.223, 23.053], [2.986, 8.527, 17.422], [3.499, 9.626, 15.107], [5.301, 4.268, 23.426], [8.802, 4.27, 23.428], [10.324, 4.507, 15.006], [7.055, 1.501, 21.666], [5.394, 2.893, 19.19], [8.807, 7.077, 23.478], [5.305, 0.387, 21.953], [9.402, 2.375, 13.822], [3.288, 3.109, 17.486], [3.555, 4.224, 21.468], [3.555, 4.225, 19.303], [7.103, 3.969, 19.467], [1.804, 0.388, 21.95], [5.396, 5.375, 19.74], [5.305, 5.638, 21.954], [5.304, 9.518, 23.426], [8.804, 0.389, 21.953], [7.055, 4.223, 21.47], [4.953, 7.562, 16.094], [3.533, 9.384, 19.298], [1.803, 9.518, 23.424], [7.221, 0.745, 18.064], [8.773, 5.411, 19.807], [3.555, 9.472, 21.469], [10.555, 2.974, 23.054], [1.708, 6.778, 18.125], [1.804, 5.638, 21.954], [1.804, 7.078, 23.478], [3.278, 4.491, 14.685], [7.314, 7.734, 18.188], [5.315, 5.04, 16.148], [6.763, 4.663, 12.822], [4.335, 6.424, 14.122], [0.269, 0.24, 17.908], [4.133, 3.63, 15.994], [6.815, 4.044, 16.125], [9.895, 9.897, 13.326], [1.001, 8.861, 14.88], [10.089, 0.851, 14.289], [3.753, 2.139, 14.485], [3.441, 0.53, 17.928], [0.189, 6.865, 13.855], [1.32, 0.649, 14.631], [1.273, 6.748, 16.08], [2.995, 0.571, 14.156], [1.133, 6.796, 12.382], [2.604, 3.439, 12.3], [8.722, 2.836, 19.269]]}, "run_times": ["melt and quench of 2 cells with the learned potential PET-MAD, 64 runs (163 atoms): 1,989 to 5,285 s each on 4 vCPUs (AMD EPYC, Intel Xeon).", "r²SCAN relaxation, 127 runs (163 atoms): 100 to 832 s each on 16 vCPUs (AMD EPYC, Intel Xeon).", "HSE06 single point, 4 runs (163 atoms): 403 to 799 s each on 16 vCPUs (AMD EPYC, Intel Xeon)."]}